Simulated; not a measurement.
{"formula": "AgZnPS4", "space_group": "Pna2_1", "property": "point defect", "of": {"defect": "S vacancy", "site": ["S", "4a", 0.168, 0.9465, 0.8549]}, "method": {"name": "HSE06 supercell at one k-point, with the atoms held where r²SCAN left them after a search in PBEsol, and corrected for its size", "program": "VASP 6.6.1, with our DFT code for the band gap and the permittivities, and pydefect 0.10.1 for the correction", "known_error": "Seven anion vacancies' levels were 0.5 eV from measured ones on average."}, "notes": ["Only the nearest neighbours are listed, so longer bonds may be left out.", "The remaining notes are on the crystal's structure and ground state.", "r²SCAN puts Cu's and Ag's filled d levels too high, so such a compound's gap is typically 0.6 to 1.1 eV too narrow, and can close."], "caution": "Some of these results are doubtful; see the notes after them.", "values": {"host_band_gap_eV": 3.4, "stable_charges": [2, 1, 0], "further_charges_may_be_stable": true, "transition_levels": [{"charges": "+2/+1", "above_valence_band_eV": 0.6, "below_conduction_band_eV": 2.8}, {"charges": "+1/0", "above_valence_band_eV": 0.79, "below_conduction_band_eV": 2.6}]}, "structure": {"cell": {"a": 12.589, "b": 7.609, "c": 6.117}, "sites": [["Ag", "4a", 0.0731, 0.2195, 0], ["Zn", "4a", 0.1589, 0.4846, 0.4966], ["P", "4a", 0.0952, 0.7314, 0.9945], ["S", "4a", 0.0624, 0.2326, 0.4133], ["S", "4a", 0.113, 0.7482, 0.3295], ["S", "4a", 0.168, 0.9465, 0.8549], ["S", "4a", 0.1696, 0.5099, 0.881]], "relaxed_in": "r²SCAN", "starting_structure": "a measured one from the Crystallography Open Database"}, "ground_state": {"method": "r²SCAN", "program": "our DFT code", "energy_above_hull_meV_per_atom": 0, "magnetic_order": "none"}, "notes_on_the_results": {"notes": ["Charges from +2 to 0 were calculated, in a supercell of 56 atoms whose images lie 9.8 Å apart. There, at one mean-value k-point, away from Γ, VASP relaxed nine defect structures with PBEsol, and then, with r²SCAN, the best at each charge that the defect held. A relaxation stops, often at its first step in the second functional, once it is predicted to gain under 4 meV more in the first or 8 meV in the second, and that gain is counted. One that runs out of steps may have up to 50 meV left. The size correction (after Kumagai and Oba) uses a static permittivity of 8.4 to 8.7 by axis. Of three sites it is on the one that is lowest at a charge of +2, by 0.23 and 0.39 eV in PBEsol. Its other charges were started only there, and on another site its levels may differ. Of the four sites that S has, only three were calculated.", "VASP then ran HSE06 on three of the defect's structures and on the perfect cell, with the atoms held. Those are the states that were stable in r²SCAN or might become so, and the hybrid hasn't tested any other charge. The valence-band top is the perfect cell's highest level, moved by r²SCAN's step from its k-point to the true top, and the gap of 3.4 eV is HSE06's by our DFT code.", "As the Fermi level rises through the gap, the defect's charge seems to go from +2 to +1, then 0. (+2/+1) lies 0.60 eV above the valence-band top and 2.80 eV below the conduction-band bottom. (+1/0) lies 0.79 eV above the valence-band top and 2.60 eV below the conduction-band bottom. No negative state was found to be stable in the gap.", "Counting from the valence-band top, the study from r²SCAN's energies, in the same gap, has (+2/+1) at 0.59 eV; (+1/0) at 0.84 eV.", "At a charge of +2, its nearest P (at first 2.06 Å away) moves about 0.6 Å outwards, and its nearest Zn (at first 2.36 Å away) moves about 0.75 Å outwards. At a charge of +1, with one unpaired electron and 51% of the atoms' spin on one P and one S, one P atom nearby moves 1.1 Å away from the site, and then has 3 S at 2.05 Å. At a charge of 0, its nearest P (at first 2.06 Å away) moves about 0.3 Å inwards, and its nearest Zn (at first 2.36 Å away) moves about 0.65 Å outwards.", "No run was made at a negative charge, since the search stops where PBEsol shows no level of the defect's own for more electrons, so such a state isn't ruled out.", "The study in r²SCAN has these doubts, which the hybrid hasn't tested. With the Fermi level at the conduction-band bottom, Zn on S's site and a distant vacancy of Zn together cost 4.3 eV less, so there this vacancy may turn into such a pair. A separate search, for the crystal's doping limits, found this defect lower, with a formation energy at the valence-band top of 4.38 eV at a charge of −1 and 6.80 eV at −2, though perhaps on another site. So a stable charge or a level may be missing or wrong here.", "The charge +1 is stable by only 0.10 eV, which is within this method's error, so it may not be stable at all. HSE06 often makes so wide a gap too narrow, by a few tenths of an eV or, in the widest, by over 2 eV, so levels may lie further from one edge or both than is given, and one just inside the true gap may be missed."]}, "run_times": {"this_property": ["Our DFT code, r²SCAN single point (28 atoms, 18 k-points): 26 s on 4 vCPUs (AMD EPYC).", "Our DFT code, HSE06 single point with band energies (28 atoms, 18 k-points, bands at 5 k-points): 3.5 min on 32 vCPUs (AMD EPYC).", "Our DFT code, r²SCAN single point with band energies (28 atoms, 32 k-points, bands at 4 k-points): 37 s on 4 vCPUs (AMD EPYC).", "Our DFT code, r²SCAN DFPT Γ-point phonons, permittivity and Born charges with their ground state (28 atoms, 36 k-points, further k-points of its own for the field's response): 5.1 min on 16 vCPUs (AMD EPYC).", "pydefect, finite-size charge corrections, 16 runs: 2 to 4 s each on 4 vCPUs, summing to 41 s.", "Its runs, timed or not, include those on the perfect crystal, and the semilocal search for the defect's structures."]}}